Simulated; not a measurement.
{"series": "Core levels of the products of the adsorption of compounds of Al on hydroxylated wurtzite ZnO(0001), with 5.6 bridging OH per nm²", "what_changes": "the ligands", "about": "These values are gathered from the members' own records, and the series may have further members that aren't given here. A pair of members is compared in the methods that have both. The methods disagree on it if two put it in opposite orders, each by more than any stated margin, and it's otherwise too close to tell if one is within that margin. Signs are counted likewise. A percentage is null where the mean size is within the margin. Agreement between methods doesn't show that they're right.", "quantities": [{"quantity": "Al 2p3/2 binding energy from the clean face's vacuum level, in eV", "methods_and_checks": ["Plane-wave PAW DFT in VASP 6.6.1, as the difference of total energies with and without a core hole, corrected on a surface for the hole's periodic images. Each functional takes the same structure, which r²SCAN+rVV10 in our DFT code relaxed, mostly from a learned potential's proposal. Each element's binding energies are tied to one measured line, so the functionals' agreement on their size shows little, and it's their changes between members that test them. The runs have a frozen core, and on our test molecules r²SCAN's 2p shifts of Al, Si, P and S were on average 6 to 7% larger than all-electron PySCF's, by up to 0.6 eV, and some metals' were off by as large a share or more. A small shift whose initial- and final-state parts nearly cancel can be off by a larger one. A member with unlike atoms of an element gives the sort that its note names. Unless the quantity names an element, that atom can be of another element from one member to the next, as the one that binds comes first. Outside metals each face has its own zero, its vacuum level, so a change of binding energy between faces includes that of their potentials, and spectra wouldn't show it as it stands. Members can differ in their site and coverage, and their own records have the known errors."], "members": [{"member": "AlCl3", "note": "2p3/2 of Al in AlCl2, bonded to 2 Cl, and to 2 O of the surface; its own record has a doubt; its sort is unchecked against measurements", "r²SCAN": 77.92, "HSE06": 77.85, "PBEsol": 77.69}, {"member": "AlMe2Cl", "note": "2p3/2 of Al in C2H6Al, bonded to 2 C, and to 2 O of the surface; its own record has a doubt; its sort is unchecked against measurements", "r²SCAN": 75.95, "HSE06": 75.83, "PBEsol": 75.87}, {"member": "AlMe3", "note": "2p3/2 of Al in C2H6Al, bonded to 2 C, and to 2 O of the surface; its own record has a doubt; its sort is unchecked against measurements", "r²SCAN": 76.11, "HSE06": 76.0, "PBEsol": 76.05}, {"member": "AlEt3", "note": "2p3/2 of Al in C4H10Al, bonded to 2 C, and to 2 O of the surface; its own record has a doubt; its sort is unchecked against measurements", "r²SCAN": 76.4, "HSE06": 76.3, "PBEsol": 76.33}], "agreement": {"margin": 0.1, "all methods": {"on_each_member's_sign": {"agree": 4, "disagree": 0}, "on_each_pair's_order": {"agree": 6, "disagree": 0}}, "HSE06 against r²SCAN": {"on_each_member's_sign": {"agree": 4, "disagree": 0}, "on_each_pair's_order": {"agree": 6, "disagree": 0}, "mean_difference": -0.1, "mean_absolute_difference_as_percent_of_the_mean_size": 0.1, "mean_absolute_difference_in_changes_between_members_as_percent_of_their_mean_size": 2.6}, "PBEsol against r²SCAN": {"on_each_member's_sign": {"agree": 4, "disagree": 0}, "on_each_pair's_order": {"agree": 6, "disagree": 0}, "mean_difference": -0.11, "mean_absolute_difference_as_percent_of_the_mean_size": 0.1, "mean_absolute_difference_in_changes_between_members_as_percent_of_their_mean_size": 8.4}}}, {"quantity": "shift of the named atom's line from the free molecule's, in eV", "methods_and_checks": ["Plane-wave PAW DFT in VASP 6.6.1, as the difference of total energies with and without a core hole, corrected on a surface for the hole's periodic images. Each functional takes the same structure, which r²SCAN+rVV10 in our DFT code relaxed, mostly from a learned potential's proposal. Each element's binding energies are tied to one measured line, so the functionals' agreement on their size shows little, and it's their changes between members that test them. The runs have a frozen core, and on our test molecules r²SCAN's 2p shifts of Al, Si, P and S were on average 6 to 7% larger than all-electron PySCF's, by up to 0.6 eV, and some metals' were off by as large a share or more. A small shift whose initial- and final-state parts nearly cancel can be off by a larger one. A member with unlike atoms of an element gives the sort that its note names. Unless the quantity names an element, that atom can be of another element from one member to the next, as the one that binds comes first. Outside metals each face has its own zero, its vacuum level, so a change of binding energy between faces includes that of their potentials, and spectra wouldn't show it as it stands. Members can differ in their site and coverage, and their own records have the known errors."], "members": [{"member": "AlCl3", "note": "2p3/2 of Al in AlCl2, bonded to 2 Cl, and to 2 O of the surface; counted from free AlCl3's Al bonded to 3 Cl; its own record has a doubt; its sort is unchecked against measurements", "r²SCAN": -4.72, "HSE06": -4.78, "PBEsol": -4.71}, {"member": "AlMe2Cl", "note": "2p3/2 of Al in C2H6Al, bonded to 2 C, and to 2 O of the surface; counted from free AlMe2Cl's Al bonded to 2 C and Cl; its own record has a doubt; its sort is unchecked against measurements", "r²SCAN": -4.51, "HSE06": -4.6, "PBEsol": -4.5}, {"member": "AlMe3", "note": "2p3/2 of Al in C2H6Al, bonded to 2 C, and to 2 O of the surface; counted from free AlMe3's Al bonded to 3 C; its own record has a doubt; its sort is unchecked against measurements", "r²SCAN": -3.23, "HSE06": -3.3, "PBEsol": -3.27}, {"member": "AlEt3", "note": "2p3/2 of Al in C4H10Al, bonded to 2 C, and to 2 O of the surface; counted from free AlEt3's Al bonded to 3 C; its own record has a doubt; its sort is unchecked against measurements", "r²SCAN": -2.51, "HSE06": -2.57, "PBEsol": -2.55}], "agreement": {"margin": 0.1, "all methods": {"on_each_member's_sign": {"agree": 4, "disagree": 0}, "on_each_pair's_order": {"agree": 6, "disagree": 0}}, "HSE06 against r²SCAN": {"on_each_member's_sign": {"agree": 4, "disagree": 0}, "on_each_pair's_order": {"agree": 6, "disagree": 0}, "mean_difference": -0.07, "mean_absolute_difference_as_percent_of_the_mean_size": 1.9, "mean_absolute_difference_in_changes_between_members_as_percent_of_their_mean_size": 1.3}, "PBEsol against r²SCAN": {"on_each_member's_sign": {"agree": 4, "disagree": 0}, "on_each_pair's_order": {"agree": 6, "disagree": 0}, "mean_difference": -0.015, "mean_absolute_difference_as_percent_of_the_mean_size": 0.7, "mean_absolute_difference_in_changes_between_members_as_percent_of_their_mean_size": 2.5}}}, {"quantity": "Cl 2p3/2 binding energy from the clean face's vacuum level, in eV", "methods_and_checks": ["Plane-wave PAW DFT in VASP 6.6.1, as the difference of total energies with and without a core hole, corrected on a surface for the hole's periodic images. Each functional takes the same structure, which r²SCAN+rVV10 in our DFT code relaxed, mostly from a learned potential's proposal. Each element's binding energies are tied to one measured line, so the functionals' agreement on their size shows little, and it's their changes between members that test them. The runs have a frozen core, and on our test molecules r²SCAN's 2p shifts of Al, Si, P and S were on average 6 to 7% larger than all-electron PySCF's, by up to 0.6 eV, and some metals' were off by as large a share or more. A small shift whose initial- and final-state parts nearly cancel can be off by a larger one. A member with unlike atoms of an element gives the sort that its note names. Unless the quantity names an element, that atom can be of another element from one member to the next, as the one that binds comes first. Outside metals each face has its own zero, its vacuum level, so a change of binding energy between faces includes that of their potentials, and spectra wouldn't show it as it stands. Members can differ in their site and coverage, and their own records have the known errors."], "members": [{"member": "AlCl3", "note": "2p3/2 of Cl, bonded to Zn of the surface; its own record has a doubt; its sort is unchecked against measurements", "r²SCAN": 201.52, "HSE06": 201.45, "PBEsol": 201.6}, {"member": "AlMe2Cl", "note": "2p3/2 of Cl, bonded to Zn of the surface; its own record has a doubt; its sort is unchecked against measurements", "r²SCAN": 201.56, "HSE06": 201.49, "PBEsol": 201.64}], "agreement": {"margin": 0.1, "all methods": {"on_each_member's_sign": {"agree": 2, "disagree": 0}, "on_each_pair's_order": {"agree": 0, "disagree": 0, "too_close_to_tell": 1}}, "HSE06 against r²SCAN": {"on_each_member's_sign": {"agree": 2, "disagree": 0}, "on_each_pair's_order": {"agree": 0, "disagree": 0, "too_close_to_tell": 1}, "mean_difference": -0.07, "mean_absolute_difference_as_percent_of_the_mean_size": 0.0, "mean_absolute_difference_in_changes_between_members_as_percent_of_their_mean_size": null}, "PBEsol against r²SCAN": {"on_each_member's_sign": {"agree": 2, "disagree": 0}, "on_each_pair's_order": {"agree": 0, "disagree": 0, "too_close_to_tell": 1}, "mean_difference": 0.08, "mean_absolute_difference_as_percent_of_the_mean_size": 0.0, "mean_absolute_difference_in_changes_between_members_as_percent_of_their_mean_size": null}}}, {"quantity": "shift from the substrate's own line, of a surface atom that the species has changed, in eV", "methods_and_checks": ["Plane-wave PAW DFT in VASP 6.6.1, as the difference of total energies with and without a core hole, corrected on a surface for the hole's periodic images. Each functional takes the same structure, which r²SCAN+rVV10 in our DFT code relaxed, mostly from a learned potential's proposal. Each element's binding energies are tied to one measured line, so the functionals' agreement on their size shows little, and it's their changes between members that test them. The runs have a frozen core, and on our test molecules r²SCAN's 2p shifts of Al, Si, P and S were on average 6 to 7% larger than all-electron PySCF's, by up to 0.6 eV, and some metals' were off by as large a share or more. A small shift whose initial- and final-state parts nearly cancel can be off by a larger one. A member with unlike atoms of an element gives the sort that its note names. Unless the quantity names an element, that atom can be of another element from one member to the next, as the one that binds comes first. Outside metals each face has its own zero, its vacuum level, so a change of binding energy between faces includes that of their potentials, and spectra wouldn't show it as it stands. Members can differ in their site and coverage, and their own records have the known errors."], "members": [{"member": "AlCl3", "note": "2p3/2 of surface Zn bonded to 3 O, and to Cl of the species; its own record has a doubt; its sort is unchecked against measurements. Its polar slab has a field that, by a PBEsol test of one ending, lowers the top's lines against the substrate's own by roughly 0.2 eV, which can be most of a shift.", "r²SCAN": 0.43, "HSE06": 0.45, "PBEsol": 0.37}, {"member": "AlMe2Cl", "note": "2p3/2 of surface Zn bonded to 3 O, and to Cl of the species; its own record has a doubt; its sort is unchecked against measurements. Its polar slab has a field that, by a PBEsol test of one ending, lowers the top's lines against the substrate's own by roughly 0.2 eV, which can be most of a shift.", "r²SCAN": 0.44, "HSE06": 0.47, "PBEsol": 0.37}, {"member": "AlMe3", "note": "2p3/2 of surface Zn bonded to 3 O, and to C of the species; its own record has a doubt; its sort is unchecked against measurements. Its polar slab has a field that, by a PBEsol test of one ending, lowers the top's lines against the substrate's own by roughly 0.2 eV, which can be most of a shift.", "r²SCAN": -0.31, "HSE06": -0.34, "PBEsol": -0.29}, {"member": "AlEt3", "note": "2p3/2 of surface Zn bonded to 3 O, and to C of the species; its own record has a doubt; its sort is unchecked against measurements. Its polar slab has a field that, by a PBEsol test of one ending, lowers the top's lines against the substrate's own by roughly 0.2 eV, which can be most of a shift.", "r²SCAN": -0.33, "HSE06": -0.36, "PBEsol": -0.31}], "agreement": {"margin": 0.1, "all methods": {"on_each_member's_sign": {"agree": 4, "disagree": 0}, "on_each_pair's_order": {"agree": 4, "disagree": 0, "too_close_to_tell": 2}}, "HSE06 against r²SCAN": {"on_each_member's_sign": {"agree": 4, "disagree": 0}, "on_each_pair's_order": {"agree": 4, "disagree": 0, "too_close_to_tell": 2}, "mean_difference": -0.0025, "mean_absolute_difference_as_percent_of_the_mean_size": 7.3, "mean_absolute_difference_in_changes_between_members_as_percent_of_their_mean_size": 7.5}, "PBEsol against r²SCAN": {"on_each_member's_sign": {"agree": 4, "disagree": 0}, "on_each_pair's_order": {"agree": 4, "disagree": 0, "too_close_to_tell": 2}, "mean_difference": -0.0225, "mean_absolute_difference_as_percent_of_the_mean_size": 11.3, "mean_absolute_difference_in_changes_between_members_as_percent_of_their_mean_size": 11.5}}}, {"quantity": "C 1s binding energy from the clean face's vacuum level, in eV", "methods_and_checks": ["Plane-wave PAW DFT in VASP 6.6.1, as the difference of total energies with and without a core hole, corrected on a surface for the hole's periodic images. Each functional takes the same structure, which r²SCAN+rVV10 in our DFT code relaxed, mostly from a learned potential's proposal. Each element's binding energies are tied to one measured line, so the functionals' agreement on their size shows little, and it's their changes between members that test them. The runs have a frozen core, and on our test molecules r²SCAN's 2p shifts of Al, Si, P and S were on average 6 to 7% larger than all-electron PySCF's, by up to 0.6 eV, and some metals' were off by as large a share or more. A small shift whose initial- and final-state parts nearly cancel can be off by a larger one. A member with unlike atoms of an element gives the sort that its note names. Unless the quantity names an element, that atom can be of another element from one member to the next, as the one that binds comes first. Outside metals each face has its own zero, its vacuum level, so a change of binding energy between faces includes that of their potentials, and spectra wouldn't show it as it stands. Members can differ in their site and coverage, and their own records have the known errors."], "members": [{"member": "AlMe2Cl", "note": "1s of C in C2H6Al, bonded to 3 H and Al; the mean of 1 at 286.30 and 1 at 286.61 in r²SCAN; its own record has a doubt; its sort is unchecked against measurements", "r²SCAN": 286.46, "HSE06": 286.46, "PBEsol": 286.55}, {"member": "AlMe3", "note": "1s of C in CH3, bonded to 3 H, and to Zn of the surface; its own record has a doubt; its sort is unchecked against measurements", "r²SCAN": 286.4, "HSE06": 286.33, "PBEsol": 286.56}, {"member": "AlEt3", "note": "1s of C in C2H5, bonded to 2 H and C, and to Zn of the surface; its own record has a doubt; its sort is unchecked against measurements", "r²SCAN": 286.49, "HSE06": 286.43, "PBEsol": 286.7}], "agreement": {"margin": 0.1, "all methods": {"on_each_member's_sign": {"agree": 3, "disagree": 0}, "on_each_pair's_order": {"agree": 0, "disagree": 0, "too_close_to_tell": 3}}, "HSE06 against r²SCAN": {"on_each_member's_sign": {"agree": 3, "disagree": 0}, "on_each_pair's_order": {"agree": 0, "disagree": 0, "too_close_to_tell": 3}, "mean_difference": -0.0433, "mean_absolute_difference_as_percent_of_the_mean_size": 0.0, "mean_absolute_difference_in_changes_between_members_as_percent_of_their_mean_size": null}, "PBEsol against r²SCAN": {"on_each_member's_sign": {"agree": 3, "disagree": 0}, "on_each_pair's_order": {"agree": 0, "disagree": 0, "too_close_to_tell": 3}, "mean_difference": 0.153, "mean_absolute_difference_as_percent_of_the_mean_size": 0.1, "mean_absolute_difference_in_changes_between_members_as_percent_of_their_mean_size": null}}}]}